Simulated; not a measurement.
{"formula": "LuInF6", "space_group": "Fm-3m", "property": "effective masses", "method": {"name": "r²SCAN without spin–orbit coupling or phonons, as the bare bands' conductivity masses, averaged over each edge's carriers at 300 K", "program": "The DFT code and BoltzTraP2 26.3.1", "known_error": "We have no test on bands as narrow as its holes', whose masses depend strongly on the functional, and whose real carriers often hop as small polarons, while in our tests the electrons' masses of 12 semiconductors were 8% off HSE06's."}, "notes": ["The distance to the next band is the least at one k-point, among the states within 0.1 eV of the edge.", "Spin–orbit coupling on its heavy atoms can change the masses markedly.", "r²SCAN puts lutetium's filled 4f level too high, so it may form the valence top here or mix into it, where a real crystal's doesn't.", "The remaining notes are on the crystal's structure and ground state.", "The gap of a halide in r²SCAN is typically 25 to 35% too narrow, by our tests."], "structure": {"cell": {"a": 8.401}, "sites": [["Lu", "4a", 0, 0, 0], ["In", "4b", 0.5, 0.5, 0.5], ["F", "24e", 0.2533, 0, 0]], "relaxed_in": "r²SCAN", "starting_structure": "a calculated one, made by putting other elements into a structure from the Materials Project or the Crystallography Open Database and relaxing it with the learned potential PET-OMat"}, "values": {"electron_mass_mₑ": 0.61, "electron_density_of_states_mass_mₑ": 0.6, "effective_density_of_conduction_states_at_300_K_per_cm3": 1.2e+19, "conduction_bottom_at": "Γ", "distance_to_the_next_conduction_band_eV": 3.48, "hole_mass_mₑ": 6.4, "hole_density_of_states_mass_mₑ": 28, "effective_density_of_valence_states_at_300_K_per_cm3": 3.7e+21, "valence_top_at": "L", "distance_to_the_next_valence_band_eV": 0.0}, "ground_state": {"method": "r²SCAN", "program": "dft", "energy_above_hull_meV_per_atom": 41, "magnetic_order": "none"}, "notes_on_the_results": {"notes": ["Two bands meet at the valence top, to within 5 meV."]}, "run_times": {"this_property": ["r²SCAN single point with band energies, 3 runs (8 atoms, 4×4×4 k-mesh): from 6 s (bands at 86 k-points) to 15 s (bands at 121 k-points) on 4 vCPUs (Intel Xeon), summing to 28 s.", "r²SCAN single point with band energies, 2 runs (8 atoms, 4×4×4 k-mesh, bands at 320 k-points): 13 s each on 16 vCPUs (Intel Xeon).", "BoltzTraP2, band interpolation and Boltzmann transport (8 atoms, 8 bands, 187 irreducible k-points): 8 s on 4 vCPUs (AMD EPYC).", "Together these used 9.3 vCPU-minutes."]}}